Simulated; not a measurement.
{"formula": "La6Ag5", "space_group": "Immm", "property": "electric field gradients and quadrupole couplings", "method": {"name": "r²SCAN", "program": "dft", "known_error": "In our tests on 74 crystals, 83 quadrupole couplings of various elements lay typically 10% from the measured ones, and within 25% four times in five, though small ones can be far off."}, "notes": ["The gradients are for atoms at rest. Vzz is the tensor's principal value of largest size. A coupling is the size of eQVzz/h, for the isotope's tabulated quadrupole moment Q (Stone, IAEA, INDC(NDS)-0833, 2021). A site's number counts its element's sites in the structure's order."], "caution": "Some of these results are doubtful; see the notes after them.", "values": {"sites": {"La1": {"Vzz_1e21_V_per_m2": 6.66, "asymmetry": 0.1, "Vzz_axis": "along a", "isotope": "139La", "quadrupole_coupling_size_MHz": 33.2, "highest_NQR_line_MHz": 7.1}, "La2": {"Vzz_1e21_V_per_m2": 5.2, "asymmetry": 0.34, "Vzz_axis": "towards a neighbouring Ag", "isotope": "139La", "quadrupole_coupling_size_MHz": 25.9, "highest_NQR_line_MHz": 5.48}, "Ag1": {"Vzz_1e21_V_per_m2": 5.84, "asymmetry": 0.45}, "Ag2": {"Vzz_1e21_V_per_m2": 0.79, "asymmetry": 0.98}, "Ag3": {"Vzz_1e21_V_per_m2": -2.58, "asymmetry": 0.1}}}, "structure": {"cell": {"a": 5.3, "b": 7.667, "c": 15.917}, "sites": [["La", "4g", 0, 0.2549, 0], ["La", "8l", 0, 0.2467, 0.3386], ["Ag", "2b", 0, 0.5, 0.5], ["Ag", "4i", 0, 0, 0.1709], ["Ag", "4j", 0.5, 0, 0.3262]], "relaxed_in": "r²SCAN", "starting_structure": "a calculated one from the Alexandria database"}, "ground_state": {"method": "r²SCAN", "program": "dft", "energy_above_hull_meV_per_atom": 66, "magnetic_order": "none"}, "notes_on_the_results": {"notes": ["At Ag1, Ag2 and Ag3, a coarser mesh of k-points may change the gradient by up to a quarter, or by 0.04 × 10²¹ V/m² where it is small.", "Where the asymmetry is near 1, Vzz's sign and axis say little."]}, "run_times": {"this_property": ["r²SCAN single point with electric field gradients, 2 runs (11 atoms): 20 s (320 k-points) and 33 s (576 k-points) on 16 vCPUs (Intel Xeon)."]}}